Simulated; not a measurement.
{"formula": "Cr3B4", "space_group": "Immm", "property": "pair of antisites", "of": {"defect": "B and Cr on each other's sites", "charge": 0}, "method": {"name": "r²SCAN supercell, relaxed in a fixed cell", "program": "dft", "known_error": "It wasn't checked against measurement; in seven tests a larger cell changed it by up to 0.34 eV, and may change it by more where the two atoms aren't neighbours or leave their sites."}, "notes": ["Those differ slightly, which adds to the error of any difference between the runs, and can by itself fail a check.", "An element's sites are numbered in the order in which the structure lists them.", "The remaining notes are on the crystal's structure and ground state.", "r²SCAN puts the magnetic metals Cr, Fe and Co too low in energy beside many of their compounds, so one that has been made can seem unstable, most of all where that element is among its competing phases.", "r²SCAN can give a metal moments that are too large, or that the real one lacks, and can choose the wrong order."], "caution": "The crystal's structure or ground state is in some doubt; see the notes after the results.", "structure": {"cell": {"a": 2.913, "b": 3.066, "c": 12.849}, "sites": [["Cr", "2a", 0, 0, 0], ["Cr", "4j", 0.5, 0, 0.1853], ["B", "4i", 0, 0, 0.4337], ["B", "4j", 0.5, 0, 0.3592]], "relaxed_in": "r²SCAN", "starting_structure": "a measured one from the Crystallography Open Database"}, "values": {"energy_to_exchange_two_nearby_atoms_eV": null}, "ground_state": {"method": "r²SCAN", "program": "dft", "energy_above_hull_meV_per_atom": 11, "magnetic_order": "antiferromagnetic"}, "notes_on_the_results": {"notes": ["Its energy isn't settled. A pair that lies 0.28 eV above the cheapest fails a check. It changes the moments of atoms over 4.9 Å away by up to 0.7 μB, so the supercell has left the crystal's magnetic state. In a supercell of 84 atoms that repeats every 9.1 Å, the calculation gave 5.48 eV for the exchange of B1–Cr2 (3.53 Å). The cell's net moment changed by 5.61 μB. A lone swap's energy in this crystal may be very different, so nothing here counts as a value. A learned potential (PET-OMat) gave DFT its first guess.", "The remaining notes are on the crystal's structure and ground state.", "In its magnetic order, a distortion strains the crystal by up to 0.5%, which is averaged out in the structure that is given."]}, "run_times": {"this_property": ["The learned potential PET-OMat, relaxations of a supercell with an antisite pair, 2 runs (84 atoms): 96 s (9 defect positions) and 98 s (5 defect positions) on 16 vCPUs (AMD EPYC).", "r²SCAN relaxation in a fixed cell, 13 runs (84 atoms, 24 k-points, spin-polarised): from 2.0 min (5 steps) to 12 min (8 steps) on 16 vCPUs (AMD EPYC), summing to 85 min.", "r²SCAN single point, 5 runs (84 atoms, spin-polarised): from 6.1 min (24 k-points) to 2.7 h (216 k-points) on 16 vCPUs (AMD EPYC), summing to 3.3 h.", "r²SCAN single point, 4 runs (84 atoms, 24 k-points, spin-polarised): 7.7 to 24 min each on 32 vCPUs (AMD EPYC), summing to 78 min.", "r²SCAN single point, 13 runs (spin-polarised): from 15 s (14 atoms, 144 k-points) to 14 min (84 atoms, 216 k-points) on 16 vCPUs (AMD EPYC), summing to 45 min.", "r²SCAN single point, with its SCF unconverged, 3 runs (84 atoms, 24 k-points, spin-polarised): 14 to 22 min each on 16 vCPUs (AMD EPYC), summing to 54 min.", "r²SCAN relaxation in a fixed cell, 3 runs (84 atoms, 24 k-points, spin-polarised): from 21 min (7 steps) to 67 min (14 steps) on 16 vCPUs (AMD EPYC), summing to 1.8 h.", "Together these used 174 vCPU-hours.", "Its runs, timed or not, include those on the perfect crystal."]}}